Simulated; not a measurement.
{"formula": "KEuCu2Te4", "space_group": "P4mm", "property": "magnetic ordering temperature, exchange couplings and magnons", "method": {"name": "r²SCAN+U (U = 5.4 eV on Eu) linear response, with a classical Monte Carlo", "program": "The DFT code and UppASD 6.0.2"}, "notes": ["These values belong to the calculated collinear order, which may well not be the real one, and another order would have others.", "The spins are turned slightly, with all the electrons free to relax, and the energy is mapped on E = −Σ J e·e over pairs of unit vectors, so a positive J favours parallel spins.", "The model leaves out anisotropy, which can hold a collinear order against a small gain.", "The Curie–Weiss temperature is much rougher than an ordering temperature, and can have the wrong sign where couplings compete.", "A coupling's neighbours are the number of such pairs that an atom of its first site has, on average.", "The values leave out spin–orbit coupling.", "The remaining notes are on the crystal's structure and ground state.", "r²SCAN puts Eu's filled 4f levels too high, which narrows the gap of a compound of divalent Eu or closes it, and its volume can be 5% too small."], "caution": "Some of these results are doubtful; see the notes after them.", "structure": {"cell": {"a": 4.396, "c": 11.1}, "sites": [["K", "1a", 0, 0, 0], ["Eu", "1b", 0.5, 0.5, 0.4905], ["Cu", "2c", 0.5, 0, 0.7301], ["Te", "1a", 0, 0, 0.5857], ["Te", "1b", 0.5, 0.5, 0.859], ["Te", "2c", 0.5, 0, 0.261]], "relaxed_in": "r²SCAN+rVV10", "starting_structure": "a calculated one from the Materials Project"}, "values": {"curie_temperature_K": null, "mean_field_temperature_K": null, "curie_weiss_temperature_K": 1.4, "model_keeps_the_order": false, "magnon_bandwidth_meV": null, "mean_spins_with_what_they_induce_μB": {"Eu": 6.95}, "chief_couplings": [{"pair": "Eu–Eu", "distance_Å": 4.4, "neighbours": 4, "J_meV": 0.5}, {"pair": "Eu–Eu", "distance_Å": 6.22, "neighbours": 4, "J_meV": -0.4}, {"pair": "Eu–Eu", "distance_Å": 8.79, "neighbours": 4, "J_meV": 0.06}, {"pair": "Eu–Eu", "distance_Å": 9.83, "neighbours": 8, "J_meV": -0.03}]}, "ground_state": {"method": "r²SCAN+rVV10", "program": "dft", "energy_above_hull_meV_per_atom": 23, "magnetic_order": "ferromagnetic", "kind_of_order_is_decided_in_this_method": false}, "notes_on_the_results": {"notes": ["Europium's couplings are weak, so they can be sensitive to the PAW data, to the U, and to the orbitals on which that acts, which here are orthogonalised pseudo-atomic ones.", "In this calculation it is a metal.", "All of one atom's couplings add up to: Eu +0.35 meV. The model fades them out between 12 and 24 Å, and each sum is of the faded ones, though the chief couplings are given whole.", "Cooled in UppASD, the model ends in a spiral or canted state, 0.76 meV per spin below this order. That gain is 81.1% of the cooled state's energy. In that state the Eu–Eu pairs at 4.40 Å that are parallel in this order have a mean cosine of 0.00, and the Eu–Eu pairs at 6.22 Å that are parallel in this order have a mean cosine of −1.00.", "In a classical Monte Carlo (UppASD) the cooled state orders at 3.0 K, against 7.3 K in mean field. Since that state isn't the collinear order that was calculated, neither of its temperatures is given as a value. Couplings from small turns may not hold so far from the calculated order, so they suggest only that turning some spins would lower it. In one direction its order has next to no stiffness, since its layers or chains are hardly coupled or since couplings cancel, and a lone layer or chain of such spins never quite orders. So the Monte Carlo's figure is only an estimate: the temperature at which the order spreads across the finite sample that was simulated, or across one of its layers. Whether and where the real crystal orders would depend on its anisotropy and on quantum fluctuations, which are left out.", "The response is on a k-mesh of 432 points, with a smearing of 0.1 eV.", "A metal's distant couplings converge slowly. In our test on 142 metals of up to 16 atoms, by the force theorem, a k-mesh 1.5 times as fine, with the couplings faded out by 36 Å, changed the mean-field temperature by a median 1%. It changed those stiffnesses and magnon speeds that we would give as values by a median 3%, and one in ten by over 14%, and it reversed the order's stability against small turns in 9 of the metals.", "The remaining notes are on the crystal's structure and ground state.", "The magnetic order is undecided, since the lowest states are too close to rank with confidence.", "r²SCAN+rVV10 can choose the wrong magnetic order in a metal."]}, "run_times": {"this_property": ["r²SCAN+U single point (8 atoms, 72 k-points, spin-polarised, light settings): 17 s on 4 vCPUs (AMD EPYC).", "r²SCAN+U single point with exchange couplings (8 atoms, 432 k-points, spin-polarised): 9.1 min on 16 vCPUs (Intel Xeon).", "UppASD, classical Heisenberg Monte Carlo temperature scan with the model's ground state (1 spin and 130 couplings per cell, supercells of some thousands of spins): 5.1 min on 2 vCPUs (AMD EPYC).", "Together these used 2.6 vCPU-hours."]}}